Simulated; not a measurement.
{"formula": "La2Rh3SnGe4", "space_group": "P-4m2", "property": "optical response and colour of a metal", "method": {"name": "r²SCAN", "program": "dft", "known_error": "In our tests on 21 metals, its reflectance near 633 nm missed the measured one by 4 percentage points in the median, but by 19 to 28 in copper, TiN and AuAl₂, and in an earlier test by 38 in VN."}, "notes": ["The spectrum is that of independent particles, without local fields or spin–orbit coupling. The free electrons' damping isn't calculated, but taken as 0.1 eV. The transitions between bands are smeared by 0.1 eV, and their lifetimes, which would smooth peaks and dips, are left out.", "A reflectance is a flat surface's at normal incidence, and the colour is that of its mirror reflection in daylight. They and ε are means over polarisations. The film is free-standing and has that mean ε, and the sunlight is AM1.5G. The sphere is far smaller than the wavelength, and a value for a range is a mean over photon energy.", "r²SCAN misplaces the f levels of La, so the transitions from or to them are unreliable.", "The lowest plasmon is taken as the first energy at which ε₁ rises through zero with an ε₂ under 2, or under 5 if that zero is sharp. The strongest peak of energy loss can lie far higher. Over 8 eV ε₁ often grazes zero, so the plasmon can be many eV wide, and another zero could have counted. Its energy hasn't been tested against measurement."], "values": {"unscreened_plasma_energy_of_free_electrons_eV": 4.01, "least_unscreened_plasma_energy_over_polarisations_eV": 1.85, "polarisation_of_plasmon_and_onset": "across c", "lowest_plasmon_eV": 15.39, "interband_onset_eV": null, "reflectance_percent": {"450 nm": 45, "550 nm": 47, "633 nm": 48, "650 nm": 49}, "permittivity_at_633_nm": {"ε1": 2.2, "ε2": 17}, "interband_ε2": {"0.5 eV": 54, "0.75 eV": 37, "1 eV": 26, "1.25 eV": 23, "1.5 eV": 20, "2 eV": 17, "3 eV": 12, "5 eV": 9.9}, "colour_CIELAB": {"L*": 75, "a*": 1, "b*": 2, "C*": 2}, "sunlight_absorbed_by_an_opaque_piece_percent": 45, "daylight_through_a_10_nm_film_percent": 28, "width_of_hyperbolic_range_eV": 0.0, "absorption_of_a_small_sphere_in_water_um2_per_um3": {"400 to 700 nm": 17, "700 to 1350 nm": 6.6}, "mean_interband_ε2_from_800_to_2500_nm": 30}, "structure": {"cell": {"a": 4.338, "c": 10.489}, "sites": [["La", "2g", 0, 0.5, 0.2656], ["Rh", "1a", 0, 0, 0], ["Rh", "2g", 0, 0.5, 0.6151], ["Sn", "1b", 0.5, 0.5, 0], ["Ge", "1c", 0.5, 0.5, 0.5], ["Ge", "1d", 0, 0, 0.5], ["Ge", "2g", 0, 0.5, 0.8449]], "relaxed_in": "r²SCAN", "starting_structure": "a calculated one from the Alexandria database"}, "ground_state": {"method": "r²SCAN", "program": "dft", "energy_above_hull_meV_per_atom": 81, "magnetic_order": "none"}, "notes_on_the_results": {"notes": ["The free electrons' plasma energy is 4.01 eV (4.7 across c and 1.8 along c). The plasmon is given for light polarised across c, where the crystal conducts best. That polarisation's ε₁ first rises through zero at 1.88 eV, but with an ε₂ of 15 that is too damped to count as a plasmon. The lowest zero that is sharp, or has little loss, is the plasmon at 15.39 eV.", "For light polarised across c, the ε₂ of the transitions between bands is already over 1 at 0.3 eV, the lowest energy that is looked at, so no onset is given. A clear window, in which it stays under 1 just above the plasmon, is looked for only where the plasmon lies under 5 eV.", "At 633 nm, depending on the polarisation, it reflects 47% across c and 51% along c, a contrast of 4 points.", "The absorption of a small sphere of it in water has no strong, clear peak between 0.5 and 5 eV, but rises to 45 μm² per μm³ by 5 eV. The sphere's plasmon needs ε₁ near −3.5 and a small ε₂.", "From 0.3 eV, the lowest energy that is looked at, to 1.37 eV, ε₁ is negative for one polarisation and positive for another, and that is the widest of several such stretches. But to count as hyperbolic it has to be larger in size than ε₂ in both, and no such range is 0.05 eV wide. Within that stretch it comes nearest at 0.36 eV, where ε is −135 + 114i across c and 34 + 66i along c."]}, "run_times": {"this_property": ["r²SCAN single point with independent-particle optics (10 atoms, 294 k-points, 147-point k-mesh for the optics, 171 bands, k·p interpolation between the k-points): 1.7 min on 4 vCPUs (AMD EPYC)."]}}